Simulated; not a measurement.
{"material": "amorphous Si₀.₈Al₀.₂O₁.₉ on Si", "family": "amorphous insulators on silicon, germanium and other cubic channels", "design": {"channel": "Si", "host": "Si", "guest": "Al", "share": 0.2, "nitrogen": 0}, "what": "one cell of amorphous Si₀.₈Al₀.₂O₁.₉", "formula": "Al8O76Si32", "method": "Quenched from the melt with the learned potential PET-MAD, which also gave the vibrations, and relaxed with its cell in r²SCAN (our DFT code). The gap with vibrations is from one snapshot, so its difference from the gap at rest is noisy. A gap is at Γ. It passes over one filled level for every 20 anions, and up to as many empty ones that are spread over fewer than ten atoms. The optical permittivity is from r²SCAN in VASP.", "check_against_measurements": {"summary": "This method failed its check, against internal photoemission from one group on 12 channels and photoemission from seven groups on silicon. Between channels, a change in the insulator's conduction edge over the channel's valence edge was 0.68 eV off (root mean square), where 0.5 was allowed and predicting no change gives 0.70. A change of insulator was 0.69 eV off for electrons, against 0.64, and 0.87 for holes, against 0.92. Without silica, both were about twice as far off as predicting no change. Against internal photoemission, the conduction edges of insulators other than silica lay 0.5 eV too low on silicon, on average, and 0.5 eV too high on germanium. Barriers for holes were 0.7 eV too high on average, and Al₂O₃'s and HfO₂'s on silicon 0.9 to 2.3 eV too high. Nine of the alloy channels weren't compared, SiGe among them. The channel's gap, which the barrier for electrons subtracts, is unchecked, as are the density, the permittivity and the bonds.", "properties": {}}, "caveats": ["By our own rule, a cell is partly crystallised if its cations' strongest Bragg peak is over half a perfect crystal's. Glassy ones have 0.15 to 0.4 of it, and some lie between.", "The hybrid's gaps of these glasses can miss those of real films by about 2 eV either way. Silica's is 9.9 eV against a measured 8.9 (Afanas'ev and Stesmans, 2000)."], "quench_ps": 13.8, "partly_crystallised": false, "density_g_cm3": 2.086, "optical_permittivity_zz": 2.077, "gap_ev": {"r2scan": 5.03, "hse06": 6.123, "dielectric_dependent_pbe0": 9.3, "dielectric_dependent_pbe0_with_vibrations": 8.807}, "cations": {"Al": {"anions_around": 4.125, "median_bond_angstrom": 1.761}, "Si": {"anions_around": 4.031, "median_bond_angstrom": 1.617}}, "largest_force_left_ev_angstrom": 0.042, "structure_from_learned_potential": {"lattice_angstrom": [[12.317, 0.0, 0.0], [0.0, 12.317, 0.0], [0.0, 0.0, 12.317]], "sites_fractional": [["O", 0.2243, 0.6996, 0.5928], ["Al", 0.4174, 0.7641, 0.8342], ["O", 0.639, 0.5693, 0.6662], ["O", 0.6449, 0.0888, 0.5213], ["Si", 0.1571, 0.33, 0.8849], ["O", 0.7997, 0.9877, 0.9415], ["Si", 0.945, 0.731, 0.9961], ["O", 0.9992, 0.8982, 0.5361], ["Si", 0.5057, 0.5912, 0.9723], ["O", 0.3218, 0.2834, 0.6277], ["O", 0.0912, 0.8155, 0.7077], ["Si", 0.723, 0.6668, 0.9123], ["O", 0.3291, 0.2255, 0.1737], ["Si", 0.4731, 0.7373, 0.3448], ["O", 0.9286, 0.4068, 0.8005], ["O", 0.5798, 0.7852, 0.4023], ["Si", 0.1566, 0.4539, 0.4455], ["Si", 0.4345, 0.3442, 0.5936], ["O", 0.741, 0.2332, 0.6496], ["Si", 0.1724, 0.8265, 0.2655], ["O", 0.9064, 0.3197, 0.5357], ["O", 0.5826, 0.051, 0.9646], ["O", 0.3777, 0.7135, 0.4352], ["O", 0.1368, 0.4596, 0.8901], ["O", 0.4804, 0.5305, 0.0867], ["Si", 0.756, 0.0429, 0.465], ["O", 0.2063, 0.576, 0.4199], ["O", 0.0602, 0.1724, 0.3366], ["Si", 0.2542, 0.6889, 0.4673], ["O", 0.6871, 0.2798, 0.4569], ["O", 0.6391, 0.7875, 0.6056], ["Si", 0.9072, 0.4256, 0.4587], ["O", 0.4944, 0.684, 0.737], ["O", 0.1362, 0.2205, 0.5469], ["O", 0.5291, 0.5044, 0.8776], ["O", 0.301, 0.5824, 0.193], ["O", 0.2064, 0.3557, 0.3784], ["Si", 0.681, 0.8004, 0.4828], ["Si", 0.3871, 0.9291, 0.1931], ["O", 0.9533, 0.4427, 0.0392], ["O", 0.442, 0.3844, 0.4683], ["Si", 0.6226, 0.6952, 0.6957], ["Si", 0.0273, 0.4273, 0.1431], ["O", 0.4073, 0.6714, 0.9411], ["Al", 0.2268, 0.2791, 0.1001], ["Al", 0.1727, 0.2161, 0.4079], ["Si", 0.7864, 0.1322, 0.2246], ["O", 0.9933, 0.62, 0.9224], ["O", 0.0525, 0.5486, 0.2052], ["O", 0.8962, 0.8891, 0.74], ["O", 0.1359, 0.3102, 0.7453], ["Al", 0.0362, 0.8324, 0.4221], ["O", 0.619, 0.6612, 0.9898], ["O", 0.968, 0.7007, 0.391], ["Si", 0.9909, 0.2948, 0.7855], ["Al", 0.0039, 0.6862, 0.2424], ["O", 0.7493, 0.912, 0.4741], ["O", 0.1734, 0.6208, 0.0236], ["O", 0.9363, 0.7092, 0.1231], ["O", 0.8571, 0.1031, 0.5295], ["Al", 0.9053, 0.4893, 0.9147], ["Si", 0.1273, 0.5884, 0.9059], ["O", 0.1084, 0.2079, 0.1242], ["Si", 0.1947, 0.3094, 0.6189], ["Si", 0.2002, 0.7442, 0.7168], ["O", 0.4105, 0.4263, 0.2614], ["O", 0.9245, 0.7206, 0.6045], ["O", 0.6978, 0.7274, 0.7983], ["O", 0.164, 0.4259, 0.1207], ["O", 0.2544, 0.9065, 0.2098], ["O", 0.4927, 0.6253, 0.2804], ["O", 0.4351, 0.8275, 0.2596], ["O", 0.5302, 0.2543, 0.6106], ["Si", 0.4838, 0.3595, 0.346], ["Si", 0.8625, 0.2138, 0.6016], ["O", 0.2852, 0.1413, 0.3719], ["O", 0.1479, 0.7087, 0.2103], ["O", 0.7706, 0.066, 0.3374], ["O", 0.3013, 0.8041, 0.7659], ["O", 0.9119, 0.1396, 0.1891], ["Si", 0.5233, 0.9309, 0.9844], ["O", 0.8204, 0.4132, 0.3609], ["Si", 0.9746, 0.8365, 0.651], ["Al", 0.8765, 0.89, 0.8797], ["O", 0.171, 0.6429, 0.7983], ["Si", 0.0197, 0.2079, 0.2195], ["O", 0.9838, 0.3386, 0.2247], ["Si", 0.8809, 0.6619, 0.4962], ["O", 0.4187, 0.9258, 0.067], ["O", 0.0467, 0.8647, 0.2834], ["O", 0.1726, 0.433, 0.5761], ["O", 0.8206, 0.754, 0.9497], ["Si", 0.1813, 0.5742, 0.1469], ["O", 0.4917, 0.8748, 0.8734], ["O", 0.7379, 0.2532, 0.2455], ["Si", 0.3732, 0.1612, 0.2784], ["O", 0.9954, 0.8403, 0.949], ["O", 0.9424, 0.2048, 0.7075], ["O", 0.7829, 0.5519, 0.9078], ["O", 0.4392, 0.4467, 0.6706], ["Si", 0.6963, 0.0038, 0.0199], ["O", 0.0427, 0.2629, 0.9027], ["O", 0.7665, 0.7049, 0.4527], ["Al", 0.522, 0.5295, 0.7409], ["O", 0.4774, 0.2307, 0.3244], ["O", 0.0273, 0.4573, 0.4178], ["Si", 0.6433, 0.2147, 0.5621], ["O", 0.2521, 0.29, 0.9586], ["O", 0.4212, 0.0422, 0.245], ["O", 0.1853, 0.7935, 0.4026], ["Si", 0.4261, 0.5413, 0.2036], ["O", 0.6056, 0.406, 0.3196], ["O", 0.8735, 0.5359, 0.5224], ["Si", 0.7141, 0.3373, 0.3425], ["O", 0.7246, 0.0721, 0.1279], ["O", 0.6352, 0.8867, 0.0481]]}, "structure_after_r2scan": {"lattice_angstrom": [[12.504, -0.336, 0.391], [-0.336, 12.228, -0.084], [0.391, -0.084, 12.156]], "sites_fractional": [["O", 0.236, 0.7034, 0.5922], ["Al", 0.4222, 0.7501, 0.8389], ["O", 0.6404, 0.5587, 0.6612], ["O", 0.633, 0.0775, 0.5265], ["Si", 0.1383, 0.3253, 0.8777], ["O", 0.8204, 0.997, 0.9463], ["Si", 0.9441, 0.7305, 0.0008], ["O", 0.0225, 0.9072, 0.5407], ["Si", 0.5082, 0.5825, 0.9762], ["O", 0.3056, 0.2739, 0.6298], ["O", 0.1068, 0.82, 0.7094], ["Si", 0.7264, 0.6633, 0.9156], ["O", 0.3243, 0.2545, 0.1546], ["Si", 0.4821, 0.7621, 0.3373], ["O", 0.9166, 0.399, 0.8079], ["O", 0.5928, 0.7697, 0.3985], ["Si", 0.1549, 0.4544, 0.4425], ["Si", 0.4259, 0.3287, 0.6039], ["O", 0.7219, 0.2279, 0.6548], ["Si", 0.1855, 0.8224, 0.2633], ["O", 0.8965, 0.3226, 0.5479], ["O", 0.6023, 0.043, 0.9519], ["O", 0.3826, 0.7248, 0.4255], ["O", 0.1199, 0.4551, 0.8863], ["O", 0.4777, 0.5169, 0.0902], ["Si", 0.7448, 0.0406, 0.4639], ["O", 0.2105, 0.5777, 0.4179], ["O", 0.0521, 0.1647, 0.3311], ["Si", 0.2605, 0.6925, 0.4633], ["O", 0.6724, 0.2746, 0.4614], ["O", 0.6398, 0.7797, 0.6082], ["Si", 0.9049, 0.4284, 0.4701], ["O", 0.4995, 0.668, 0.7422], ["O", 0.1276, 0.2164, 0.5364], ["O", 0.5366, 0.4955, 0.8808], ["O", 0.2938, 0.5698, 0.1867], ["O", 0.1971, 0.3586, 0.3649], ["Si", 0.6861, 0.7923, 0.4827], ["Si", 0.4062, 0.9438, 0.1935], ["O", 0.9411, 0.4378, 0.0477], ["O", 0.4457, 0.3748, 0.4803], ["Si", 0.6278, 0.6843, 0.6979], ["Si", 0.018, 0.4253, 0.1446], ["O", 0.4117, 0.6584, 0.9488], ["Al", 0.2176, 0.2857, 0.0851], ["Al", 0.1639, 0.217, 0.394], ["Si", 0.7789, 0.1365, 0.2238], ["O", 0.9902, 0.6173, 0.9291], ["O", 0.0476, 0.5484, 0.2047], ["O", 0.9168, 0.8957, 0.7483], ["O", 0.1157, 0.3046, 0.7388], ["Al", 0.0489, 0.8347, 0.4247], ["O", 0.6185, 0.6598, 0.9943], ["O", 0.9748, 0.7029, 0.3938], ["Si", 0.9732, 0.2868, 0.7884], ["Al", 0.0079, 0.6888, 0.2423], ["O", 0.7498, 0.9097, 0.4711], ["O", 0.1741, 0.619, 0.016], ["O", 0.9355, 0.7098, 0.1302], ["O", 0.8426, 0.1061, 0.5258], ["Al", 0.8972, 0.4838, 0.9241], ["Si", 0.12, 0.5849, 0.9036], ["O", 0.1038, 0.2043, 0.1173], ["Si", 0.1847, 0.3037, 0.6126], ["Si", 0.2077, 0.7444, 0.7189], ["O", 0.4215, 0.4702, 0.2997], ["O", 0.9354, 0.7283, 0.6081], ["O", 0.7056, 0.7147, 0.7969], ["O", 0.1525, 0.4257, 0.1105], ["O", 0.2794, 0.8971, 0.2116], ["O", 0.4782, 0.672, 0.24], ["O", 0.4657, 0.8807, 0.2868], ["O", 0.5125, 0.2355, 0.6179], ["Si", 0.4875, 0.3776, 0.3524], ["Si", 0.8447, 0.2123, 0.6073], ["O", 0.2784, 0.153, 0.3496], ["O", 0.1537, 0.7064, 0.2038], ["O", 0.7532, 0.0667, 0.335], ["O", 0.31, 0.7923, 0.7765], ["O", 0.9045, 0.1355, 0.1868], ["Si", 0.5426, 0.9203, 0.9773], ["O", 0.8212, 0.4144, 0.3742], ["Si", 0.9943, 0.8428, 0.6562], ["Al", 0.8936, 0.8945, 0.8892], ["O", 0.1629, 0.6381, 0.791], ["Si", 0.0136, 0.2027, 0.2167], ["O", 0.9806, 0.3328, 0.2298], ["Si", 0.8864, 0.6655, 0.5039], ["O", 0.4417, 0.9125, 0.0691], ["O", 0.0641, 0.8641, 0.2831], ["O", 0.1751, 0.4289, 0.5715], ["O", 0.8255, 0.7535, 0.9519], ["Si", 0.1786, 0.5713, 0.1402], ["O", 0.5077, 0.8597, 0.8689], ["O", 0.7399, 0.2591, 0.2494], ["Si", 0.367, 0.186, 0.2534], ["O", 0.0023, 0.8412, 0.9555], ["O", 0.9184, 0.1967, 0.712], ["O", 0.7818, 0.5491, 0.9185], ["O", 0.435, 0.4274, 0.6884], ["Si", 0.708, 0.0071, 0.0155], ["O", 0.0234, 0.255, 0.9033], ["O", 0.7764, 0.7033, 0.4599], ["Al", 0.5244, 0.5155, 0.7437], ["O", 0.4688, 0.2579, 0.2995], ["O", 0.0269, 0.4594, 0.4268], ["Si", 0.6283, 0.2045, 0.5682], ["O", 0.2361, 0.2904, 0.9397], ["O", 0.4177, 0.0723, 0.209], ["O", 0.192, 0.7904, 0.4005], ["Si", 0.4201, 0.5564, 0.2032], ["O", 0.6142, 0.4157, 0.3295], ["O", 0.8743, 0.5398, 0.5357], ["Si", 0.7126, 0.3407, 0.3514], ["O", 0.7161, 0.0816, 0.125], ["O", 0.65, 0.8838, 0.0398]]}, "run_times": ["r²SCAN and HSE06 on the channel's crystal in our DFT code (8 atoms): 26 s on 16 vCPUs (Intel Xeon).", "melt, quench and vibrations of the glass with PET-MAD, 6 runs (116 atoms): 2,184 to 2,346 s each on 4 vCPUs (AMD EPYC).", "r²SCAN relaxation of the glass in our DFT code, 6 runs (116 atoms): 107 to 225 s each on 16 vCPUs (AMD EPYC, Intel Xeon).", "levels of the glass in our DFT code, once with HSE06 and twice with dielectric-dependent PBE0, 6 runs (116 atoms): 189 to 423 s each on 16 vCPUs (AMD EPYC).", "melt and quench of the insulator on the channel with PET-MAD, 10 runs (220 atoms): 942 to 1,181 s each on 16 vCPUs (AMD EPYC).", "r²SCAN relaxation of the stack in our DFT code, 10 runs (220 atoms): 77 to 316 s each on 16 vCPUs (AMD EPYC, Intel Xeon)."]}